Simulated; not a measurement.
{"formula": "U2SiO8·2H2O", "space_group": "Fddd", "property": "effective masses", "method": {"name": "r²SCAN without spin–orbit coupling or phonons, as the bare bands' conductivity masses, averaged over each edge's carriers at 300 K", "program": "The DFT code and BoltzTraP2 26.3.1"}, "notes": ["A carrier's mass is the harmonic mean over directions.", "The distance to the next band is the least at one k-point, among the states within 0.1 eV of the edge.", "A density-of-states mass gives the effective density of states at 300 K, and can lie under the conductivity mass where a band isn't parabolic.", "In reality an actinide's 5f bands are much changed by spin–orbit coupling and by correlation, which are left out, so the figures for any edge that is made of them are only a rough guide.", "The remaining notes are on the crystal's structure and ground state.", "Where empty 5f levels set the gap, that in r²SCAN can be far narrower than a hybrid functional's, and we haven't tested it against measurement.", "With spin–orbit coupling a gap in r²SCAN is usually too narrow, so it needn't be nearer the real one than the gap without."], "caution": "Some of these results are doubtful; see the notes after them.", "structure": {"origin_choice": 2, "cell": {"a": 8.092, "b": 11.398, "c": 18.774}, "sites": [["U", "16g", 0.125, 0.125, 0.2938], ["H", "32h", 0.0365, 0.0935, 0.4505], ["Si", "8a", 0.125, 0.125, 0.125], ["O", "16g", 0.125, 0.125, 0.4212], ["O", "32h", 0.023, 0.0443, 0.0682], ["O", "32h", 0.0629, 0.2915, 0.5447]], "relaxed_in": "r²SCAN", "starting_structure": "a measured one from the Crystallography Open Database"}, "values": {"electron_mass_mₑ": 21, "electron_masses_by_direction_mₑ": {"along b": 12, "along a": 24, "along c": 48}, "electron_density_of_states_mass_mₑ": 14, "effective_density_of_conduction_states_at_300_K_per_cm3": 1.3e+21, "conduction_bottom_at": "Γ", "distance_to_the_next_conduction_band_eV": 0.0, "hole_mass_mₑ": 2.5, "hole_masses_by_direction_mₑ": {"along b": 2.2, "along c": 2.4, "along a": 3.1}, "hole_density_of_states_mass_mₑ": 2.2, "effective_density_of_valence_states_at_300_K_per_cm3": 8.1e+19, "valence_top_at": "Γ", "distance_to_the_next_valence_band_eV": 0.15}, "ground_state": {"method": "r²SCAN", "program": "dft", "energy_above_hull_meV_per_atom": 4, "magnetic_order": "none"}, "notes_on_the_results": {"on_the_method": {"known_error": "We have no test on bands as narrow as its electrons', whose masses depend strongly on the functional, and whose real carriers often hop as small polarons."}}, "run_times": {"this_property": ["r²SCAN single point with band energies, 5 runs (34 atoms, 32 k-points): from 13 s (bands at 30 k-points) to 65 s (bands at 320 k-points) on 16 vCPUs (AMD EPYC), summing to 3.2 min.", "BoltzTraP2, band interpolation and Boltzmann transport (34 atoms, 18 bands, 194 irreducible k-points): 11 s on 4 vCPUs (AMD EPYC).", "Together these used 52 vCPU-minutes."]}}